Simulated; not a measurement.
{"defect": "C in place of As", "passivant": "H", "place": "3.8 Å into the In₀.₅Ga₀.₅As from interface 1, the upper As-terminated (001) face of In₀.₅Ga₀.₅As under Al₂O₃", "stack": "Al₂O₃ on As-terminated In₀.₅Ga₀.₅As(001)", "series": ["H beside an impurity on one As site of In₀.₅Ga₀.₅As (at As85) in a stack of Al₂O₃ on As-terminated In₀.₅Ga₀.₅As(001), by the impurity"], "model": "The clean cell has 247 atoms and is 11.8 × 11.7 Å in the plane. It repeats 20 Å of In₀.₅Ga₀.₅As and 12 Å of amorphous Al₂O₃, with no vacuum. The cell is a periodic stack of 20 Å of In₀.₅Ga₀.₅As(001), at its own r²SCAN lattice in the plane, and 12 Å of amorphous Al₂O₃, of about 3.2 g/cm³. The alloy is ordered, with In and Ga in alternate planes that are normal to the interface. The channel's two faces have 13 As–Al and 4 As–H bonds, and 4 As–As between their own atoms. The film has just enough oxygen to close every shell. The learned potentials NEP89 and PET-MAD melted the film and cooled it over about 110 ps, with restraints that kept the faces' chosen bonds, the layers and a small dipole, and kept it from crystallising. It was chosen from several such quenches for a clean gap and a weak field in the channel, in r²SCAN. r²SCAN made and undid 12 defects in it, to let it settle, and relaxed its atoms and its period. A real interface has many local structures, and this is only one model. Its faces' As was allowed to bond to the film's metal but not to O, which sets a large dipole. Seven As atoms there are threefold. In HSE06 the film's bands, and probably its defects' levels with them, lie 1.7 eV lower against the channel than on a cation-terminated (001) face, and the barrier for electrons is 1.1 eV in place of 2.8. Measured barriers are nearer the latter.", "method": "Plane-wave PAW DFT in our DFT code, with waves that fade out about a cutoff of 510 eV and end at 561, the one k-point (¼, ¼, ¼) and 0.01 eV of Gaussian smearing. The meta-GGA r²SCAN and the screened hybrid HSE06 each relaxed all the atoms, at a fixed lattice. The learned potential PET-MAD, which knows no charge, relaxed 46 starts of the bare defect and 76 with the passivant, and proposed their forms. Rough neutral single points, and then the relaxed states' orbitals, suggested which charges could be stable with the Fermi level between about -0.2 and 1.2 eV on HSE06's scale below. No charge past ±4 was tried, nor past ±2 in a cell that differs from the clean one only by an O atom or an added H. r²SCAN relaxed the likeliest forms, and any that were built by rule, with the charge +1, 0 or −1 when bare and +2, +1, 0, −1 or −2 with the passivant. In each charge that the bare defect or the passivated one held, it also relaxed any new form among the lowest two that another learned potential found from those forms and 32 or more distortions. For the bare and the passivated defect that search had two rounds, whose starts and forms are counted together, repeats included. The second had more and other distortions, and handed up to twice as many forms to r²SCAN. HSE06 relaxed the lowest of them, and further starts. Each charge's lowest state was then solved again with a free spin and a search for lower electronic states. A charge counts only if it stays at the defect, and its periodic images are removed by this study's own solution of Komsa and Pasquarello's model for layered dielectrics. The single points are only of the charges that HSE06 holds. So small a cell can't show a shallow level. A layer's band edges are calculated apart, in the same functional on a k-mesh, and lined up by the potential at its inner atoms. They are the bulk material's, and lack a thin layer's confinement, though a monolayer's are those of the lone sheet. A crystal's have r²SCAN's shift from spin–orbit coupling, which nothing else has, and a glass's lie in the tails of its bands. No energy has vibrations or temperature.", "known_errors": "Against 10 measured activation energies of H₂'s reaction with dangling bonds and of the H's loss, with zero-point terms, HSE06 was 0.35 eV off on average (16% of their size). That missed our marks, but beat predicting no change between like cases. The others' mean misses were: HISS 0.36 eV (17%), r²SCAN 0.39 eV (18%). At the Si and Ge of a channel, its barriers counted from H₂ in the gas were on average 0.33 eV too low (21%), and its energies to free an H atom 0.48 eV too high (18%). Some of the measured barriers count from H₂ dissolved in the oxide, which could move that first error by 0.1 eV (6%) either way. Those are all in Si, SiGe, SiC or SiO₂, and no other material's, passivant's or step's energy was checked. r²SCAN's anharmonic X–H stretches were on average 2.6% from 12 measured ones, some of them on free surfaces. That failed our check, as it did no better between like cases than predicting no change. Against 10 measured levels of dangling bonds at Si and SiC under SiO₂, HSE06 was 0.58 eV off on average (28% of the gap). That failed our check, as it did no better between like cases than predicting no change. On Si its +1/0 levels were on average 0.31 eV too low (28%), and its 0/−1 levels 0.13 eV too high (12%). On SiC those of a C adatom over a second-layer C, which may not be the measured centre, were 2.01 eV too high (62%). Against 46 measured levels of main-group defects in bulk crystals, placed in the middle of such stacks' channels, HSE06 gave a value for 43, and was 0.13 eV off on average (7% of the gap). That missed our marks, but beat predicting no change between like cases. Against 24 measured levels of transition metals placed likewise, HSE06 was 0.18 eV off on average (13% of the gap). That passed our check. Against 9 measured levels in insulators, which are less surely assigned, HSE06 gave a value for 7, and was 0.54 eV off on average (8% of the insulator's calculated gap), mostly too low. That missed our marks, but beat predicting no change between like cases. Against 36 measured valence offsets at insulators, HSE06 was 0.73 eV off on average (36% of their size), mostly too low. That missed our marks, but beat predicting no change between like cases. HSE06's isotropic hyperfine couplings were a median of 22% from 9 measured ones. That missed our marks, but beat predicting no change between like cases. This stack's HSE06 barrier for holes from In₀.₅Ga₀.₅As into amorphous Al₂O₃, as a mean over its interfaces, is 1.17 eV (44%) over one laboratory's measurement. This stack's HSE06 barrier for electrons from the valence edge of In₀.₅Ga₀.₅As into amorphous Al₂O₃, as a mean over its interfaces, is 1.76 eV (52%) under the median of 2 laboratories' measurements. A 4×4 k-mesh moved r²SCAN's formation energies of seven defects by up to 0.03 eV (about 1%) in a stack on Si that is 12 Å wide, and a Si vacancy's by 0.18 eV (about 5%) in one of 11 Å. The search for forms had one round unless the method says two, and it can miss a lower one, above all in a glass. After one round, a harder search put some charge over 0.1 eV lower in r²SCAN in 18 of 70 random defects, by 0.55 eV on average (19% of those formation energies) and up to 1.3. After two, a third round did so in 8 of 50 others, by 0.47 eV on average (23% of those formation energies) and up to 1.0. A state with fewer than two unpaired electrons had our DFT code's light search for lower electronic states, and its standard one lowered none of 180 such states. In 139 defects, VASP's r²SCAN levels on the same structures differed by 0.02 eV on average (0.8% of the first layer's HSE06 gap). In 73 cases drawn at random, a wider search from another seed found a passivated form over 0.1 eV lower in r²SCAN for 21, by up to 3.44 eV (74% of its binding energy). In 69 cases, VASP's r²SCAN binding energy on the same structures differed by 0.03 eV on average (0.5%).", "notes": ["The lone interstitial: In HSE06's charge +1 it brings the new bond As51–H248.", "Bare: None of the other charges that were tried gave HSE06 a deep level in that range. This cell can't show a shallow level.", "With the passivant: At a level outside the gap of In₀.₅Ga₀.₅As, one of the two charges would in time give its carrier to those bands. It stays at the defect here, since this thin cell's gap is wider or its own atoms hold it."], "conventions": "Edges, levels and orbitals count from each functional's own valence edge of In₀.₅Ga₀.₅As, where that layer comes nearest to the bare defect, though a lone interstitial inside that layer counts from the edge at its own place. A built-in field makes that edge vary with depth, which moves any energy that changes the charge. A binding energy is what it takes to remove the passivant, and a reaction energy is negative where passivation gives energy off. An energy at an edge or at mid-gap has the Fermi level there in In₀.₅Ga₀.₅As, and each defect in its lowest held charge. Atoms keep their numbers in the clean stack, added ones follow those, and z runs across the layers. Each near atom is at its periodic image nearest the defect, so a bond may cross the cell's edge. An IAO charge is an atom's charge in our DFT code's intrinsic atomic orbitals.", "band_edges_eV": {"HSE06": {"In₀.₅Ga₀.₅As": {"valence": 0.0, "conduction": 0.52}, "amorphous Al₂O₃": {"valence": -4.07, "conduction": 1.37}}, "HISS": {"In₀.₅Ga₀.₅As": {"valence": 0.0, "conduction": 0.84}, "amorphous Al₂O₃": {"valence": -4.67, "conduction": 1.84}}, "TASK": {"In₀.₅Ga₀.₅As": {"valence": 0.0, "conduction": 0.83}, "amorphous Al₂O₃": {"valence": -3.77, "conduction": 2.35}}, "r²SCAN": {"In₀.₅Ga₀.₅As": {"valence": 0.0, "conduction": 0.19}, "amorphous Al₂O₃": {"valence": -3.41, "conduction": 0.96}}, "G₀W₀ from HSE06, in the bulk crystal, on HSE06's scale, with no like correction to the defect's levels": {"known_error": "G₀W₀'s edges aren't shown to be better than the hybrids'. It has no vertex terms or vibrations, its gap of Si is 1.41 eV, or 26% over the 1.12 measured at room temperature, and a start from r²SCAN made seven crystals' gaps 6 to 15% narrower.", "In₀.₅Ga₀.₅As": {"valence": -0.53, "conduction": 0.14}}}, "binding_energy_eV": {"against a free H atom": {"with both in charge −1": {"HSE06": 2.28, "HISS": 2.35, "r²SCAN": 2.31}, "at the valence edge": {"HSE06": 3.4, "HISS": 3.72, "r²SCAN": 3.18}, "at mid-gap": {"HSE06": 3.14, "HISS": 3.3, "r²SCAN": 3.08}, "at the conduction edge": {"HSE06": 2.88, "HISS": 2.88, "r²SCAN": 2.99}}, "against interstitial H, as found at one place 9.1 Å into the In₀.₅Ga₀.₅As": {"at the valence edge, where HSE06 gives that the charge +1": {"HSE06": 1.75, "r²SCAN": 1.64}, "at mid-gap, where HSE06 gives that the charge +1": {"HSE06": 1.75, "r²SCAN": 1.64}, "at the conduction edge, where HSE06 gives that the charge +1": {"HSE06": 1.75, "r²SCAN": 1.64}}}, "reaction_energy_at_mid-gap_eV": {"exchanging atoms with H₂ molecules": {"HISS": -1.04, "r²SCAN": -0.75}}, "effect on the gap of In₀.₅Ga₀.₅As": {"bare, it has the charge −1 across the gap, as a fixed charge or an ionised acceptor; with the passivant, it is neutral across the gap": ["HSE06", "HISS", "TASK", "r²SCAN"]}, "lowest_held_charges_as_the_Fermi_level_rises_through_that_gap": {"bare": {"HSE06": ["−1"], "HISS": ["−1"], "TASK": ["−1"], "r²SCAN": ["−1"]}, "passivated": {"HSE06": ["0"], "HISS": ["0"], "TASK": ["0"], "r²SCAN": ["0"]}}, "charge_transition_levels_eV": {"bare": "No deep level was found.", "passivated": {"0/−1, which are never the lowest together in HSE06": {"HSE06": 1.12, "HISS": 1.37, "TASK": 1.07, "r²SCAN": 0.87}, "0/−2": {"HSE06": 1.0, "HISS": 1.25, "TASK": 0.94, "r²SCAN": 0.78}, "−1/−2, which are never the lowest together in HSE06": {"r²SCAN": 0.69}}}, "agreement_of_the_functionals": {"spread_of_the_binding_energy_at_mid-gap": "0.22 eV, or 7% of HSE06's binding energy", "all_give_the_reaction_with_the_elements_one_sign": true}, "bare_at_mid-gap_in_HSE06": [{"charge": "−1", "net_spin_moment_mu_B": 0, "atoms": [{"atom": "C248", "bonds_angstrom": {"Ga94": 1.998, "Ga80": 2.042, "In77": 2.279, "In95": 2.283}, "bond_angles_degrees": [103.2, 104.6, 107.2, 111.7, 113.4, 115.4]}, {"atom": "Ga94", "bonds_angstrom": {"C248": 1.998, "As101": 2.484, "As86": 2.563}, "bond_angles_degrees": [95.7, 122.5, 125.6], "iao_charge": 0.34, "iao_charge_in_the_clean_stack": 0.15}, {"atom": "As102", "bonds_angstrom": {"Al162": 2.445, "Al114": 2.464, "In91": 2.637}, "bond_angles_degrees": [93.6, 98.7, 120.8], "iao_charge": -0.4, "iao_charge_in_the_clean_stack": -0.33}], "new_bonds_angstrom": {"In77–C248": 2.28, "Ga80–C248": 2.04, "Ga94–C248": 2.0, "In95–C248": 2.28}, "broken_bonds_angstrom": {"Ga94–As102": 3.09}, "largest_move_of_a_host_atom_angstrom": {"within 5 Å": 0.53, "beyond": 0.14}, "included_correction_for_periodic_images_eV": 0.02}], "passivated_in_HSE06": [{"charge": "0", "net_spin_moment_mu_B": 0, "atoms": [{"atom": "C248", "bonds_angstrom": {"H249": 1.1, "Ga94": 1.984, "Ga80": 2.027, "In77": 2.258}, "bond_angles_degrees": [105.6, 106.4, 106.6, 106.6, 111.4, 119.5], "iao_charge": -0.8}, {"atom": "H249", "bonds_angstrom": {"C248": 1.1}, "iao_charge": 0.15}, {"atom": "Ga94", "bonds_angstrom": {"C248": 1.984, "As86": 2.483, "As101": 2.486}, "bond_angles_degrees": [100.4, 121.1, 123.8], "iao_charge": 0.38, "iao_charge_in_the_clean_stack": 0.15}, {"atom": "As102", "bonds_angstrom": {"Al162": 2.441, "Al114": 2.468, "In91": 2.626}, "bond_angles_degrees": [93.8, 99.3, 120.5], "iao_charge": -0.41, "iao_charge_in_the_clean_stack": -0.33}], "new_bonds_angstrom": {"In77–C248": 2.26, "Ga80–C248": 2.03, "Ga94–C248": 1.98, "C248–H249": 1.1}, "broken_bonds_angstrom": {"Ga94–As102": 3.21}, "largest_move_of_a_host_atom_angstrom": {"within 5 Å": 0.63, "beyond": 0.14}, "included_correction_for_periodic_images_eV": 0.0, "near_atoms_angstrom": {"H249": [-0.29, 0.34, 0.33], "C248": [0.29, -0.34, -0.33], "Ga94": [1.25, -1.6, 0.86], "Ga80": [1.34, -1.56], "In77": [-1.22, -1.56, -1.48], "In95": [-2.19, 1.46, 1.77], "As88": [2.72, 2.5, -0.26], "As98": [-2.66, -0.95, 2.59], "As71": [0.13, 2.57, -3.01], "As101": [0.13, -3.02, 2.56], "As70": [2.87, -0.36, -3.07], "As102": [2.76, 0.0, 3.19], "As84": [-3.29, 2.67, -0.22], "As66": [-3.04, -0.31, -2.99], "As103": [-0.68, 3.5, 2.43], "As86": [2.89, -3.22, -0.06], "As82": [-2.99, -3.21, -0.35], "As69": [0.14, -3.14, -3.09], "In79": [-1.42, 4.09, -1.53], "In91": [4.27, 1.26, 1.45], "Al114": [1.48, 1.25, 4.88], "Al162": [4.49, -0.7, 4.77]}}, {"charge": "−1", "net_spin_moment_mu_B": 1, "atoms": [{"atom": "C248", "bonds_angstrom": {"H249": 1.097, "Ga94": 1.981, "Ga80": 2.02, "In77": 2.249}, "bond_angles_degrees": [105.3, 106.5, 106.6, 106.9, 112.1, 118.5], "iao_charge": -0.82}, {"atom": "H249", "bonds_angstrom": {"C248": 1.097}, "iao_charge": 0.19}, {"atom": "In95", "bonds_angstrom": {"As84": 2.639, "As103": 2.701, "As98": 2.707}, "bond_angles_degrees": [87.3, 123.1, 131.7], "iao_charge": 0.11, "iao_charge_in_the_clean_stack": 0.25}, {"atom": "Ga94", "bonds_angstrom": {"C248": 1.981, "As101": 2.477, "As86": 2.493}, "bond_angles_degrees": [99.0, 121.3, 123.6], "iao_charge": 0.37, "iao_charge_in_the_clean_stack": 0.15}, {"atom": "As102", "bonds_angstrom": {"Al162": 2.44, "Al114": 2.472, "In91": 2.634}, "bond_angles_degrees": [93.7, 99.1, 120.7], "iao_charge": -0.41, "iao_charge_in_the_clean_stack": -0.33}], "new_bonds_angstrom": {"In77–C248": 2.25, "Ga80–C248": 2.02, "Ga94–C248": 1.98, "C248–H249": 1.1}, "broken_bonds_angstrom": {"Ga94–As102": 3.15}, "largest_move_of_a_host_atom_angstrom": {"within 5 Å": 1.25, "beyond": 0.14}, "hirshfeld_spins": {"In95": 0.34, "As98": 0.15, "As103": 0.05, "As84": 0.05}, "hyperfine_couplings_MHz": [{"atom": "In95", "isotope": "In-115", "isotropic": 2575.2, "principal_values": [2466.9, 2479.8, 2778.8]}, {"atom": "As103", "isotope": "As-75", "isotropic": 102.0, "principal_values": [87.7, 92.2, 126.0]}, {"atom": "Ga96", "isotope": "Ga-69", "isotropic": 96.9, "principal_values": [85.9, 87.3, 117.5]}, {"atom": "As98", "isotope": "As-75", "isotropic": -10.0, "principal_values": [-69.6, -68.4, 107.9]}], "localised_orbitals": [{"eV": 0.57, "spin": "up", "filling": 1.0, "share_on_the_near_atoms": 0.65, "largest_shares": {"In95": 0.3, "As98": 0.14, "As103": 0.06, "As84": 0.05}}], "included_correction_for_periodic_images_eV": 0.0}, {"charge": "−2", "net_spin_moment_mu_B": 0, "atoms": [{"atom": "C248", "bonds_angstrom": {"H249": 1.098, "Ga94": 1.983, "Ga80": 2.02, "In77": 2.245}, "bond_angles_degrees": [104.9, 106.7, 106.9, 107.0, 112.7, 117.8], "iao_charge": -0.83}, {"atom": "H249", "bonds_angstrom": {"C248": 1.098}, "iao_charge": 0.2}, {"atom": "Ga94", "bonds_angstrom": {"C248": 1.983, "As101": 2.47, "As86": 2.501}, "bond_angles_degrees": [97.8, 120.7, 124.1], "iao_charge": 0.37, "iao_charge_in_the_clean_stack": 0.15}, {"atom": "As102", "bonds_angstrom": {"Al162": 2.445, "Al114": 2.476, "In91": 2.641}, "bond_angles_degrees": [93.7, 98.8, 121.1], "iao_charge": -0.41, "iao_charge_in_the_clean_stack": -0.33}, {"atom": "In95", "bonds_angstrom": {"As84": 2.733, "As103": 2.837}, "bond_angles_degrees": [79.4], "iao_charge": 0.0, "iao_charge_in_the_clean_stack": 0.25}, {"atom": "As98", "bonds_angstrom": {"Al135": 2.31, "Ga90": 2.456, "Al179": 2.784}, "bond_angles_degrees": [62.3, 88.3, 109.7], "iao_charge": -0.37, "iao_charge_in_the_clean_stack": -0.35}], "new_bonds_angstrom": {"In77–C248": 2.25, "Ga80–C248": 2.02, "Ga94–C248": 1.98, "As98–Al179": 2.78, "C248–H249": 1.1}, "broken_bonds_angstrom": {"Ga94–As102": 3.11, "In95–As98": 3.04}, "largest_move_of_a_host_atom_angstrom": {"within 5 Å": 1.78, "beyond": 0.31}, "localised_orbitals": [{"eV": 0.43, "spin": "both", "filling": 1.0, "share_on_the_near_atoms": 0.63, "largest_shares": {"In95": 0.25, "As98": 0.18, "As103": 0.06, "As84": 0.06}}], "included_correction_for_periodic_images_eV": 0.02}], "hydrogen's_vibrations_in_r²SCAN": {"charge": "0", "stretches_with_only_that_bond's_atoms_moving_per_cm": [{"bond": "C248–H249", "length_angstrom": 1.103, "with_H": {"harmonic": 2927, "anharmonic_fundamental": 2780}, "with_D": {"harmonic": 2149, "anharmonic_fundamental": 2070}}], "harmonic_modes_of_its_H_with_all_other_atoms_held_per_cm": [741, 816, 2819], "their_zero_point_energy_eV": {"H": 0.271, "D": 0.192}}, "higher_forms_with_the_passivant": {"charge 0": {"r²SCAN": [{"eV_higher": 0.32, "net_spin_moment_mu_B": 0, "new_bonds_angstrom": {"In77–C248": 2.25, "Ga94–C248": 1.99, "In95–C248": 2.25, "C248–H249": 1.11}}, {"eV_higher": 0.55, "net_spin_moment_mu_B": 0, "new_bonds_angstrom": {"In77–C248": 2.22, "Ga80–C248": 2.01, "In95–C248": 2.24, "C248–H249": 1.11}}, {"eV_higher": 1.21, "net_spin_moment_mu_B": 0, "new_bonds_angstrom": {"In77–C248": 2.31, "Ga80–C248": 2.04, "Ga94–C248": 1.99, "In95–C248": 2.22, "As103–H249": 1.54}, "broken_bonds_angstrom": {"Ga94–As102": 3.3, "In95–As103": 3.57}}]}, "charge −1": {"r²SCAN": [{"eV_higher": 0.34, "net_spin_moment_mu_B": 1, "new_bonds_angstrom": {"In77–C248": 2.21, "Ga80–C248": 2.01, "In95–C248": 2.23, "C248–H249": 1.12}}, {"eV_higher": 0.96, "net_spin_moment_mu_B": 1, "new_bonds_angstrom": {"In77–C248": 2.25, "Ga80–C248": 2.03, "Ga94–C248": 2.01, "Ga94–H249": 1.73, "In95–C248": 2.28, "As102–H249": 1.88}, "broken_bonds_angstrom": {"Ga94–As102": 3.59, "Al155–O164": 2.74}}]}, "charge −2": {"r²SCAN": [{"eV_higher": 0.42, "net_spin_moment_mu_B": 0, "new_bonds_angstrom": {"In77–C248": 2.22, "Ga80–C248": 2.03, "Ga94–C248": 2.02, "Ga94–H249": 1.58, "In95–C248": 2.27, "Al189–O198": 2.26}, "broken_bonds_angstrom": {"Ga94–As102": 3.5, "Al155–O164": 2.8}}, {"eV_higher": 0.51, "net_spin_moment_mu_B": 0, "new_bonds_angstrom": {"In77–C248": 2.21, "Ga80–C248": 2.01, "In95–C248": 2.23, "Al189–O198": 2.27, "C248–H249": 1.11}, "broken_bonds_angstrom": {"Al155–O164": 2.83}}, {"eV_higher": 1.22, "net_spin_moment_mu_B": 0, "new_bonds_angstrom": {"In77–C248": 2.24, "Ga80–C248": 2.01, "Ga94–C248": 2.0, "In95–C248": 2.3, "In95–H249": 1.78}, "broken_bonds_angstrom": {"Ga94–As102": 3.13}}]}}, "charges_tried_and_not_held_with_the_passivant": {"r²SCAN": {"+2": "the charge or a change of bonds went elsewhere in the stack", "+1": "the charge or a change of bonds went elsewhere in the stack"}}, "run_times": ["r²SCAN relaxation in our DFT code, 24 runs (247 to 248 atoms): 112 to 708 s each on 16 vCPUs (AMD EPYC).", "search of the defect's forms with the learned potential PET-MAD, 6 runs (247 to 248 atoms): 184 to 536 s each on 16 vCPUs (AMD EPYC, Intel Xeon).", "r²SCAN single point with a search for lower states in our DFT code, 4 runs (247 to 248 atoms): 107 to 153 s each on 32 vCPUs (AMD EPYC).", "r²SCAN rough single points on the proposed forms in our DFT code, 20 runs (247 to 248 atoms): 115 to 609 s each on 16 vCPUs (AMD EPYC, AMD EPYC 9755, Intel Xeon, Intel Xeon 6975P-C).", "r²SCAN relaxation in our DFT code, 40 runs (247 to 248 atoms): 15 to 42 s each on one H100.", "relaxations with a learned potential, and not DFT, 14 runs (247 to 248 atoms): 4 to 14 s each on one shared H100.", "r²SCAN single point with a search for lower states in our DFT code, 4 runs (247 to 248 atoms): 15 to 18 s each on one H100.", "HSE06 relaxation in our DFT code, 5 runs (247 to 248 atoms): 231 to 503 s each on 32 vCPUs (AMD EPYC).", "HSE06 single point with a search for lower states in our DFT code, 4 runs (247 to 248 atoms): 51 to 55 s each on one H200.", "HSE06 relaxation in our DFT code, 6 runs (247 to 248 atoms): 21 to 87 s each on one H100.", "HSE06 single point with a search for lower states in our DFT code, 4 runs (247 to 248 atoms): 54 to 60 s each on one H100.", "HISS single point with a search for lower states in our DFT code, 4 runs (247 to 248 atoms): 70 to 97 s each on one H100.", "HISS single point with a search for lower states in our DFT code (247 atoms): 81 s on one H200.", "TASK single point with a search for lower states in our DFT code, 4 runs (247 to 248 atoms): 15 to 20 s each on one H100.", "TASK single point with a search for lower states in our DFT code (247 atoms): 102 s on 32 vCPUs (AMD EPYC).", "r²SCAN displacements of hydrogen in our DFT code (248 atoms): 1,094 s on 16 vCPUs (AMD EPYC 9755)."]}